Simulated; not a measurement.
{"material": "amorphous SiO₂/largely crystalline HfO₂ with an oxide layer of 75% Sr and 25% Ta", "family": "dipole layers between amorphous silica and largely crystalline hafnia", "design": {"dopant": "Sr", "codopant": "Ta", "share": 25}, "added_cations_1e14_per_cm2": {"Sr": 5.44, "Ta": 1.81}, "method": "Learned potentials made this structure. NEP89 quenched the two films, and PET-MAD relaxed them, and then, with every mass set to 25 u, melted the middle of the stack at 5000 K, held it at 3200 K for 4.5 ps, cooled it to 1400 K in 9 ps and then to 100 K, and relaxed it. r²SCAN at 500 eV (PAW, Γ point, dipole correction) then relaxed it for up to 12 steps, towards 0.12 eV/Å. Atoms tagged 0 stayed where the potentials put them, and those tagged 2 moved as one body. The undoped stacks' and crystalline oxides' values were calculated beforehand in the DFT code, with the same PAW files. A threshold shift is the vacuum step of a blank, which is the same stack with a layer of HfO₂, less this stack's.", "check_against_measurements": "This method missed its check: for six elements, differences between mean shifts were 0.32 V off, where 0.25 was allowed and predicting no change gives 0.44. That supports a large change's direction, and not its size. The other quantities are unchecked. Measured with Sr alone, in other stacks: the most negative of five caps of unknown dose (Kirsch et al., Applied Physics Letters, 2008), whose shifts were 0.25 to 0.6 V in size (Sivasubramani et al., VLSI Symposium 2007).", "limits": "There is no silicon channel, gate metal or fixed charge, and the layer was put at the interface by hand. The potentials have no explicit long-range electrostatics. PET-MAD's energies favour large dipoles more than r²SCAN's do, so it probably exaggerates differences between layers. The slab's free faces can set its gap. The melt's height is fixed by an assumed volume for each oxide, which the added thickness mostly repeats.", "note": "This is one small glass. Its step scatters from glass to glass by 0.6 to 1.2 V, depending on the layer, so only the mean of many is a prediction. A state's shares are as the DFT code divides it among the atoms, and another division would give other shares.", "zero_of_the_shifts": "The blank only adds HfO₂ to HfO₂, which should shift nothing, yet its vacuum step lies 0.26 ± 0.05 V from that of the stack with no layer, for an unknown cause. So the zero of these shifts is unsure by about that much, and those from the blank were mostly more negative than the measured ones.", "threshold_shift_of_all_cells_V": {"mean": -0.908, "standard_error": 0.078, "cells": 128, "mean_from_the_stack_with_no_layer": -0.643}, "r2SCAN": {"vacuum_step_hafnia_less_silica_eV": 0.811, "slab_gap_eV": 2.976, "highest_filled_state_shares": {"O": 0.94, "Si": 0.01, "Hf": 0.03, "Sr": 0.02, "Ta": 0.0}, "lowest_empty_state_shares": {"O": 0.6, "Si": 0.35, "Hf": 0.0, "Sr": 0.04, "Ta": 0.0}, "threshold_shift_V": -2.602, "largest_force_left_eV_per_angstrom": 0.917, "dopants": {"Sr": {"effective_coordination_number": 5.19, "oxygen_bond_angstrom": 2.528, "share_of_its_oxygens_on_Si": 0.54, "share_of_its_oxygens_on_Hf": 0.5}, "Ta": {"effective_coordination_number": 4.88, "oxygen_bond_angstrom": 1.941, "share_of_its_oxygens_on_Si": 0.3, "share_of_its_oxygens_on_Hf": 0.5}}, "Si_O_Si_bridges": 43, "oxygens_on_one_Si": 11, "O_O_bonds": 0}, "structure_from_the_learned_potentials": {"cell_angstrom": [10.5, 10.5, 29.0], "elements": "O O Si O Si O Si O O O O Si O Si O O Si O O O O O O Si O O O O Si O O O Si Si Si O O Si O O Si O Si O O Si Si O O Si O Si Si O Si Si O O O O O O O O O O O Si O O Si Si Hf O O Hf O Hf Hf O O O O O O Hf O Hf O O O O O Hf Hf O Hf Hf O O Hf Hf O O Hf Hf Hf O O Hf O Hf O O O O O O Hf Hf O O O Hf O Hf O O O O O O O O O O O O Hf O O O Hf Hf Sr Sr Ta O O O Sr O Sr O O O Sr O Ta O Sr O O", "tags": "1110001100010010101011111100111101111010010011000101000010111001101101012222221122122222112122221221112112112121112222121212112111211111211211211111111111111111111", "positions_angstrom": [[7.309, 3.178, 10.344], [3.417, 6.283, 9.687], [0.765, 6.129, 10.671], [10.055, 2.446, 8.874], [4.059, 4.326, 5.924], [10.076, 6.903, 7.715], [3.427, 6.725, 11.275], [7.836, 0.578, 12.476], [9.13, 8.247, 5.837], [6.52, 6.773, 7.678], [8.006, 0.011, 5.769], [4.741, 9.214, 10.772], [5.602, 4.932, 5.858], [1.937, 6.441, 5.616], [1.047, 7.399, 9.677], [5.473, 0.71, 6.506], [6.119, 6.079, 12.969], [7.048, 4.171, 7.91], [7.24, 6.8, 11.969], [9.766, 10.467, 7.622], [8.973, 0.349, 10.084], [5.602, 8.224, 9.807], [4.119, 10.433, 9.952], [3.589, 1.324, 9.331], [5.026, 2.184, 9.285], [9.737, 6.346, 11.243], [3.003, 5.303, 5.078], [2.064, 6.485, 7.241], [9.112, 10.475, 11.648], [6.35, 4.528, 13.085], [2.099, 1.552, 9.999], [4.588, 6.126, 12.228], [3.913, 1.186, 6.35], [8.495, 7.445, 11.22], [6.172, 3.372, 9.281], [5.613, 1.452, 13.521], [1.95, 6.169, 11.786], [9.46, 9.825, 6.132], [5.217, 4.667, 9.521], [7.665, 1.368, 7.963], [1.809, 9.397, 5.873], [8.098, 7.553, 9.621], [6.841, 5.403, 6.855], [6.835, 9.361, 7.882], [9.025, 8.848, 11.784], [1.247, 3.021, 10.017], [6.793, 7.977, 8.737], [0.389, 10.054, 5.348], [3.007, 0.001, 5.64], [3.412, 7.532, 16.491], [3.948, 2.685, 5.631], [3.694, 4.829, 9.007], [1.074, 7.456, 8.076], [0.328, 6.162, 5.311], [9.141, 1.09, 8.638], [9.542, 6.713, 6.189], [6.368, 1.056, 18.362], [3.537, 4.511, 7.404], [2.789, 3.74, 9.782], [7.158, 2.824, 15.601], [0.661, 4.733, 9.816], [3.166, 1.264, 7.796], [1.465, 8.93, 7.436], [10.461, 2.741, 14.002], [3.505, 8.332, 11.346], [2.218, 7.992, 5.111], [10.421, 0.571, 12.366], [6.383, 0.13, 13.124], [8.254, 5.712, 6.075], [0.651, 2.95, 11.527], [6.946, 0.243, 7.012], [0.756, 1.937, 12.86], [9.812, 8.827, 23.485], [2.809, 2.33, 21.916], [8.057, 4.734, 23.912], [8.061, 0.92, 22.397], [9.807, 2.332, 21.913], [4.56, 0.92, 22.4], [4.46, 5.19, 18.47], [8.095, 1.12, 20.278], [2.809, 7.578, 21.9], [1.06, 9.972, 23.917], [7.904, 8.947, 19.97], [8.063, 9.976, 23.918], [9.811, 5.05, 22.097], [6.311, 8.829, 23.489], [6.309, 10.304, 22.107], [1.062, 6.165, 22.38], [7.954, 3.544, 19.482], [1.041, 3.67, 20.285], [4.557, 9.975, 23.922], [0.928, 6.466, 20.363], [9.816, 7.578, 21.897], [2.811, 3.583, 23.498], [6.31, 3.586, 23.493], [8.058, 2.29, 23.869], [2.761, 2.419, 19.747], [9.809, 3.584, 23.495], [9.812, 10.304, 22.101], [4.23, 6.15, 16.65], [4.598, 10.392, 18.344], [1.084, 5.043, 18.879], [4.562, 2.288, 23.873], [4.581, 6.421, 20.253], [6.374, 7.547, 19.759], [1.06, 0.919, 22.395], [9.772, 2.558, 19.706], [2.644, 3.822, 18.181], [1.06, 7.529, 23.855], [9.752, 7.728, 19.793], [1.061, 4.728, 23.913], [10.363, 7.596, 16.423], [2.684, 6.308, 18.595], [6.27, 6.198, 18.318], [6.31, 5.051, 22.092], [8.063, 7.536, 23.851], [6.306, 2.331, 21.913], [2.812, 5.048, 22.099], [2.925, 7.859, 19.792], [8.061, 6.169, 22.378], [6.717, 9.736, 14.452], [4.562, 4.732, 23.914], [8.157, 6.476, 20.258], [2.81, 8.826, 23.488], [1.006, 1.179, 20.166], [8.031, 10.371, 18.622], [1.056, 2.285, 23.87], [4.393, 8.462, 15.516], [10.07, 5.851, 15.622], [2.725, 0.85, 18.256], [6.312, 7.581, 21.899], [3.335, 8.658, 17.768], [0.893, 9.696, 16.389], [4.692, 0.78, 16.387], [6.224, 6.904, 14.354], [8.262, 7.916, 15.962], [4.564, 7.535, 23.851], [4.734, 8.938, 19.818], [6.245, 2.568, 19.767], [2.81, 10.303, 22.104], [4.098, 3.383, 15.134], [4.49, 1.124, 20.136], [4.561, 6.167, 22.378], [0.857, 10.368, 18.251], [1.226, 4.177, 15.592], [2.823, 10.4, 15.03], [5.404, 2.528, 16.101], [9.683, 1.08, 18.236], [9.594, 9.02, 18.126], [5.644, 9.69, 12.017], [8.876, 4.623, 9.374], [1.18, 8.916, 19.633], [8.144, 4.842, 17.319], [2.266, 1.61, 13.275], [4.537, 3.68, 19.996], [6.377, 9.1, 17.54], [8.055, 2.967, 13.419], [10.264, 3.767, 18.02], [6.476, 8.337, 15.66], [10.194, 6.545, 18.158], [4.221, 3.211, 12.763], [5.565, 3.526, 17.713], [1.9, 7.251, 15.957]]}, "structure_after_r2SCAN": {"cell_angstrom": [10.5, 10.5, 29.0], "elements": "O O Si O Si O Si O O O O Si O Si O O Si O O O O O O Si O O O O Si O O O Si Si Si O O Si O O Si O Si O O Si Si O O Si O Si Si O Si Si O O O O O O O O O O O Si O O Si Si Hf O O Hf O Hf Hf O O O O O O Hf O Hf O O O O O Hf Hf O Hf Hf O O Hf Hf O O Hf Hf Hf O O Hf O Hf O O O O O O Hf Hf O O O Hf O Hf O O O O O O O O O O O O Hf O O O Hf Hf Sr Sr Ta O O O Sr O Sr O O O Sr O Ta O Sr O O", "tags": "1110001100010010101011111100111101111010010011000101000010111001101101012222221122122222112122221221112112112121112222121212112111211111211211211111111111111111111", "positions_angstrom": [[7.193, 2.903, 10.26], [3.414, 6.254, 9.626], [0.73, 6.115, 10.597], [10.055, 2.446, 8.874], [4.059, 4.326, 5.924], [10.076, 6.903, 7.715], [3.427, 6.636, 11.228], [7.862, 0.535, 12.537], [9.13, 8.247, 5.837], [6.52, 6.773, 7.678], [8.006, 0.011, 5.769], [4.667, 9.195, 10.709], [5.602, 4.932, 5.858], [1.937, 6.441, 5.616], [1.061, 7.429, 9.676], [5.473, 0.71, 6.506], [6.13, 5.912, 12.792], [7.048, 4.171, 7.91], [7.215, 6.91, 11.978], [9.766, 10.467, 7.622], [8.947, 0.37, 10.08], [5.545, 8.222, 9.739], [3.833, 10.287, 9.884], [3.418, 1.242, 9.351], [4.888, 2.066, 9.387], [9.729, 6.362, 11.237], [3.003, 5.303, 5.078], [2.064, 6.485, 7.241], [9.11, 10.49, 11.646], [6.603, 4.412, 12.62], [1.884, 1.542, 9.853], [4.618, 5.91, 12.022], [3.913, 1.186, 6.35], [8.502, 7.478, 11.229], [6.078, 3.223, 9.22], [5.712, 1.509, 13.552], [1.938, 6.065, 11.708], [9.46, 9.825, 6.132], [5.149, 4.524, 9.52], [7.665, 1.368, 7.963], [1.809, 9.397, 5.873], [8.083, 7.569, 9.633], [6.841, 5.403, 6.855], [6.835, 9.361, 7.882], [9.101, 8.86, 11.762], [1.069, 3.024, 9.851], [6.793, 7.977, 8.737], [0.389, 10.054, 5.348], [3.007, 0.001, 5.64], [2.801, 7.662, 15.711], [3.948, 2.685, 5.631], [3.632, 4.777, 9.001], [1.074, 7.456, 8.076], [0.328, 6.162, 5.311], [9.141, 1.09, 8.638], [9.542, 6.713, 6.189], [5.603, 1.369, 17.565], [3.537, 4.511, 7.404], [2.655, 3.724, 9.724], [6.864, 2.954, 15.501], [0.542, 4.79, 9.65], [3.166, 1.264, 7.796], [1.465, 8.93, 7.436], [10.643, 2.732, 13.865], [3.561, 8.228, 11.411], [2.218, 7.992, 5.111], [10.463, 0.58, 12.276], [6.335, 0.121, 13.074], [8.254, 5.712, 6.075], [0.416, 3.015, 11.344], [6.946, 0.243, 7.012], [0.798, 2.007, 12.606], [9.025, 9.01, 22.724], [2.021, 2.513, 21.155], [7.27, 4.917, 23.15], [7.274, 1.103, 21.635], [9.02, 2.515, 21.152], [3.772, 1.103, 21.638], [3.66, 5.355, 17.722], [7.276, 1.383, 19.55], [2.022, 7.761, 21.138], [0.273, 10.155, 23.156], [7.141, 9.204, 19.378], [7.276, 10.159, 23.156], [9.024, 5.234, 21.336], [5.524, 9.012, 22.728], [5.522, 10.488, 21.346], [0.275, 6.348, 21.618], [7.158, 3.821, 18.894], [0.325, 3.854, 19.531], [3.77, 10.158, 23.161], [0.143, 6.634, 19.602], [9.028, 7.761, 21.136], [2.024, 3.766, 22.736], [5.523, 3.77, 22.732], [7.271, 2.473, 23.108], [1.98, 2.61, 19.006], [9.022, 3.767, 22.734], [9.025, 10.488, 21.34], [3.238, 6.091, 15.804], [3.83, 10.623, 17.653], [0.324, 5.225, 18.113], [3.774, 2.471, 23.112], [3.918, 6.599, 19.413], [5.611, 7.894, 18.983], [0.273, 1.102, 21.634], [8.976, 2.797, 18.998], [1.908, 4.028, 17.386], [0.273, 7.712, 23.094], [8.989, 7.924, 19.051], [0.274, 4.911, 23.152], [9.83, 7.706, 15.64], [1.921, 6.523, 17.827], [5.38, 6.83, 17.167], [5.523, 5.234, 21.33], [7.276, 7.719, 23.09], [5.518, 2.514, 21.151], [2.025, 5.231, 21.338], [2.162, 8.051, 19.05], [7.274, 6.352, 21.616], [6.415, 9.522, 14.24], [3.775, 4.915, 23.152], [7.335, 6.686, 19.337], [2.023, 9.01, 22.726], [0.215, 1.369, 19.418], [7.29, 10.618, 17.983], [0.269, 2.468, 23.109], [4.018, 8.418, 14.873], [9.853, 6.005, 14.769], [1.959, 1.012, 17.538], [5.525, 7.764, 21.138], [2.721, 8.795, 16.972], [0.095, 9.824, 15.734], [3.973, 0.909, 15.726], [5.901, 6.511, 14.267], [7.695, 7.705, 15.725], [3.777, 7.718, 23.09], [3.914, 9.173, 19.151], [5.466, 2.83, 19.054], [2.023, 10.486, 21.342], [4.036, 3.563, 14.484], [3.744, 1.349, 19.389], [3.774, 6.35, 21.617], [0.036, 10.594, 17.568], [1.428, 4.695, 14.752], [2.144, 10.329, 14.512], [5.058, 2.538, 15.608], [8.895, 1.35, 17.515], [8.837, 9.323, 17.571], [5.606, 9.938, 11.771], [8.678, 4.56, 9.754], [0.478, 9.112, 18.892], [7.376, 5.176, 16.799], [2.34, 1.676, 12.749], [3.699, 3.904, 19.265], [5.709, 9.329, 17.094], [8.21, 2.935, 13.671], [9.385, 4.037, 17.423], [5.899, 8.099, 15.468], [9.575, 6.801, 17.389], [4.431, 3.045, 12.216], [4.928, 3.825, 17.084], [1.399, 7.713, 14.921]]}, "run_times": ["melt and quench of 2 cells with the learned potential PET-MAD, 64 runs (163 atoms): 2,571 to 5,003 s each on 4 vCPUs (AMD EPYC, Intel Xeon).", "r²SCAN relaxation, 128 runs (163 atoms): 130 to 856 s each on 16 vCPUs (AMD EPYC, Intel Xeon).", "HSE06 single point, 4 runs (163 atoms): 419 to 709 s each on 16 vCPUs (AMD EPYC, Intel Xeon)."]}